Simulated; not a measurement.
{"formula": "MnCo2", "space_group": "C2/m", "property": "orbital make-up of the electronic states", "method": {"name": "r²SCAN, with Löwdin's projections of the states", "program": "our DFT code", "known_error": "In our tests on 61 crystals, our DFT code and VASP agreed within 0.05 eV on a centre and 1 point on a share nine times in ten, but another choice of orbitals often changes a share by 10 to 60% of itself, and typically moves a centre by 0.1 eV, or by 0.3 for an early metal's d and 0.7 for a metal's p."}, "notes": ["Our DFT code projects the states on free atoms' orbitals, made orthogonal by Löwdin's method, and our own script averages over energy, so counts and shares are approximate.", "A shell's centre is the mean energy of the middle 80% of its filled states, over all its element's atoms, and its marks are the means around their 10% and 90% points. Its count includes its share of the bonds, so a formally empty shell has one too.", "Energies are from the Fermi level, and states are counted down to −12 eV. A shell may have gaps between its marks, so its centre is a mean and needn't be a level. Weight in a distant band can pull a mark far out, and the centre too.", "Densities of states are of both spins, and are converged to about 5%, except beside narrow peaks and in dips. Those at the Fermi level are averaged over about 0.1 eV, so beside a steep edge they take in its tail.", "The rest of the states lies in shells that aren't named, such as most elements' outer s, or in no orbital, as between the atoms. Most metals' empty p shells aren't projected on, so their neighbours' counts and shares take in part of that weight.", "The remaining notes are on the crystal's structure and ground state.", "r²SCAN puts the magnetic metals Cr, Fe and Co too low in energy beside many of their compounds, so one that has been made can seem unstable, most of all where that element is among its competing phases.", "r²SCAN can give a metal moments that are too large, or that the real one lacks, and can choose the wrong order.", "r²SCAN's large moments on Mn made several metals' volumes over 5% too large in our tests."], "caution": "The crystal's structure or ground state is in some doubt; see the notes after the results.", "structure": {"cell": {"a": 9.079, "b": 2.865, "c": 5.776, "beta": 108.89}, "sites": [["Mn", "4i", 0.1596, 0, 0.0902], ["Co", "4i", 0.1656, 0, 0.5754], ["Co", "4i", 0.4943, 0, 0.2622]], "relaxed_in": "r²SCAN", "starting_structure": "a calculated one from the Alexandria database"}, "values": {"filled_shells": {"Mn 3d": {"electrons_per_atom": 5.8, "centre_eV": -2.22, "lower_mark_eV": -4.4, "upper_mark_eV": -0.8}, "Co 3d": {"electrons_per_atom": 7.7, "centre_eV": -2.86, "lower_mark_eV": -4.8, "upper_mark_eV": -1.1}}, "states_at_the_fermi_level_per_eV_per_atom": 0.55, "mean_states_per_eV_per_atom_in_ranges_from_the_fermi_level": {"−1.5 to 0 eV": 1.1, "−0.3 to 0 eV": 0.51, "0 to 0.3 eV": 0.61, "0 to 1.5 eV": 0.81}, "shares_at_the_fermi_level_percent": {"Co 3d": 63, "Mn 3d": 22, "the rest": 15}, "states_at_the_fermi_level_per_eV_per_atom_of_its_element": {"Mn 3d": 0.36, "Co 3d": 0.52}}, "ground_state": {"method": "r²SCAN", "program": "our DFT code", "energy_above_hull_meV_per_atom": 67, "magnetic_order": "ferromagnetic"}, "notes_on_the_results": {"notes": ["Within 1.5 eV of the Fermi level the density of states, per eV and atom and averaged over about 0.1 eV, is highest (1.90) at the lower end of that range. Within 1.5 eV of the Fermi level it is lowest (0.43) at −0.35 eV.", "The remaining notes are on the crystal's structure and ground state.", "The crystal lies 67 meV per atom above another structure of this formula, one from our own calculations in space group Cmmm."]}, "run_times": {"this_property": ["Our DFT code, r²SCAN single point with density of states (6 atoms, 1,183 k-points, 6,912-point k-mesh for the density of states, spin-polarised): 86 s on 16 vCPUs (Intel Xeon)."]}}